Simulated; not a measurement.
{"formula": "SrSO4", "space_group": "Pnma", "property": "point defect", "of": {"defect": "N on O's site", "site": ["O", "8d", 0.0781, 0.0249, 0.8104]}, "method": {"name": "HSE06 supercell at one k-point, with the atoms held where r²SCAN left them after a search in PBEsol, and corrected for its size", "program": "VASP 6.6.1, with our DFT code for the band gap and the permittivities, and pydefect 0.10.1 for the correction"}, "notes": ["Only the nearest neighbours are listed, so longer bonds may be left out.", "The remaining notes are on the crystal's structure and ground state.", "The gap in r²SCAN is typically 20 to 30% too narrow, by our tests."], "caution": "Some of these results are doubtful; see the notes after them.", "structure": {"cell": {"a": 8.361, "b": 5.353, "c": 6.883}, "sites": [["Sr", "4c", 0.1838, 0.25, 0.1572], ["S", "4c", 0.0629, 0.25, 0.6842], ["O", "4c", 0.1952, 0.25, 0.542], ["O", "4c", 0.4057, 0.25, 0.9095], ["O", "8d", 0.0781, 0.0249, 0.8104]], "relaxed_in": "r²SCAN", "starting_structure": "a measured one from the Crystallography Open Database"}, "values": {"host_band_gap_eV": 8.09, "stable_charges": [2, 0, -1], "further_charges_may_be_stable": true, "transition_levels": [{"charges": "+2/0", "above_valence_band_eV": 1.56, "below_conduction_band_eV": 6.54}, {"charges": "0/-1", "above_valence_band_eV": 2.7, "below_conduction_band_eV": 5.4}]}, "ground_state": {"method": "r²SCAN", "program": "our DFT code", "energy_above_hull_meV_per_atom": 0, "magnetic_order": "none"}, "notes_on_the_results": {"notes": ["Charges from +3 to −1 were calculated, in a supercell of 96 atoms whose images lie 10.8 Å apart. There, at one mean-value k-point, away from Γ, VASP relaxed 21 defect structures with PBEsol, and then, with r²SCAN, the best at each charge that the defect held. A relaxation stops, often at its first step in the second functional, once it is predicted to gain under 4 meV more in the first or 8 meV in the second, and that gain is counted. One that runs out of steps may have up to 50 meV left. The size correction (after Kumagai and Oba) uses a static permittivity of 8 to 38 by axis. Of three sites it is on the one that is lowest at a charge of −1, by 0.00 and 0.01 eV in PBEsol. Its other charges were started only there, and on another site its levels may differ.", "VASP then ran HSE06 on four of the defect's structures and on the perfect cell, with the atoms held. Those are the states that were stable in r²SCAN or might become so, and the hybrid hasn't tested any other charge. The valence-band top is the perfect cell's highest level, moved by r²SCAN's step from its k-point to the true top, and the gap of 8.1 eV is HSE06's by our DFT code.", "As the Fermi level rises through the gap, the defect's charge goes from +2 to 0, then −1. (+2/0) lies 1.56 eV above the valence-band top and 6.54 eV below the conduction-band bottom. It takes more than one electron at once, but there the charge +1 lies 0.06 eV higher, so near that a negative U isn't shown. (0/−1) lies 2.70 eV above the valence-band top and 5.40 eV below the conduction-band bottom.", "Counting from the valence-band top, the study from r²SCAN's energies, in the same gap, has (+2/+1) at 1.35 eV; (+1/0) at 1.59 eV; (0/−1) at 2.72 eV.", "At a charge of −1, it has 1 S at 1.49 Å, where O had 1 S at 1.49 Å. At a charge of 0, with one unpaired electron and 73% of the atoms' spin on one N, it has 1 S at 1.55 Å, where O had 1 S at 1.49 Å. At a charge of +2, with one unpaired electron and 65% of the atoms' spin on one N, it has 1 O at 1.36 Å, where O had 1 S at 1.49 Å (of which 1 S is now 1.70 Å away), and lies 1.7 Å off the site, and one O atom has moved 1.4 Å towards the defect's site.", "At a charge of +1, HSE06 leaves a force of 0.9 eV/Å, net of any in the perfect cell, on an atom of a localised state that misses being stable by 0.06 eV, so that state might gain up to some tenths of an eV by relaxing.", "In r²SCAN another spin lay about as low at a charge of +1. The hybrid wasn't run with that spin, so such a charge may be more stable than it seems here.", "HSE06 often makes so wide a gap too narrow, by a few tenths of an eV or, in the widest, by over 2 eV, so levels may lie further from one edge or both than is given, and one just inside the true gap may be missed.", "Another form of this crystal is 2 meV per atom lower, so this one may be unstable to a distortion that this supercell can't hold."], "on_the_method": {"known_error": "Only two deep acceptors' levels were checked, which were 0.06 and 0.13 eV deeper than measured."}}, "run_times": {"this_property": ["Our DFT code, r²SCAN single point (24 atoms, 36 k-points): 10 s on 4 vCPUs (AMD EPYC).", "Our DFT code, HSE06 single point with band energies (24 atoms, 24 k-points, bands at 3 k-points): 70 s on 16 vCPUs (AMD EPYC).", "Our DFT code, r²SCAN single point with band energies (24 atoms, 90 k-points, bands at 4 k-points): 19 s on 4 vCPUs (AMD EPYC).", "Our DFT code, r²SCAN DFPT Γ-point phonons, permittivity and Born charges with their ground state (24 atoms, 36 k-points, further k-points of its own for the field's response): 47 s on 16 vCPUs (AMD EPYC).", "pydefect, finite-size charge corrections, 26 runs: 2 to 4 s each on 4 vCPUs, summing to 75 s.", "Its runs, timed or not, include those on the perfect crystal, and the semilocal search for the defect's structures."]}}